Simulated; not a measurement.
{"formula": "SrIrSb", "space_group": "Pnma", "property": "orbital make-up of the electronic states", "method": {"name": "r²SCAN, with Löwdin's projections of the states", "program": "our DFT code", "known_error": "In our tests on 61 crystals, our DFT code and VASP agreed within 0.05 eV on a centre and 1 point on a share nine times in ten, but another choice of orbitals often changes a share by 10 to 60% of itself, and typically moves a centre by 0.1 eV, or by 0.3 for an early metal's d and 0.7 for a metal's p."}, "notes": ["Our DFT code projects the states on free atoms' orbitals, made orthogonal by Löwdin's method, and our own script averages over energy, so counts and shares are approximate.", "A shell's centre is the mean energy of the middle 80% of its filled states, over all its element's atoms, and its marks are the means around their 10% and 90% points. Its count includes its share of the bonds, so a formally empty shell has one too.", "Energies are from the Fermi level, and states are counted down to −12 eV, or −17 for Sb 5s and Sb 5p. A shell may have gaps between its marks, so its centre is a mean and needn't be a level. Weight in a distant band can pull a mark far out, and the centre too.", "Densities of states are of both spins, and are converged to about 5%, except beside narrow peaks and in dips. Those at the Fermi level are averaged over about 0.1 eV, so beside a steep edge they take in its tail.", "The rest of the states lies in shells that aren't named, such as most elements' outer s, or in no orbital, as between the atoms. Most metals' empty p shells aren't projected on, so their neighbours' counts and shares take in part of that weight.", "The empty d shell of Sr is projected on for the shares, and not for the counts.", "The d shell of Sr is wide enough to take in part of the neighbours' states, so its weight at the Fermi level can be too high.", "These states are calculated without spin–orbit coupling, which would split Ir 5d and Sb 5p."], "caution": "The crystal's structure or ground state is in some doubt; see the notes after the results.", "structure": {"cell": {"a": 7.712, "b": 4.683, "c": 7.784}, "sites": [["Sr", "4c", 0.0154, 0.25, 0.1851], ["Ir", "4c", 0.3114, 0.25, 0.9023], ["Sb", "4c", 0.1717, 0.25, 0.5835]], "relaxed_in": "r²SCAN", "starting_structure": "a calculated one from the Alexandria database"}, "values": {"filled_shells": {"Ir 5d": {"electrons_per_atom": 8.4, "centre_eV": -2.17, "lower_mark_eV": -4.0, "upper_mark_eV": -0.8}, "Sb 5s": {"electrons_per_atom": 1.7, "centre_eV": -9.98, "lower_mark_eV": -10.7, "upper_mark_eV": -6.2}, "Sb 5p": {"electrons_per_atom": 3.7, "centre_eV": -3.5, "lower_mark_eV": -5.3, "upper_mark_eV": -0.6}}, "states_at_the_fermi_level_per_eV_per_atom": 0.53, "mean_states_per_eV_per_atom_in_ranges_from_the_fermi_level": {"−1.5 to 0 eV": 0.73, "−0.3 to 0 eV": 0.54, "0 to 0.3 eV": 0.48, "0 to 1.5 eV": 0.4}, "shares_at_the_fermi_level_percent": {"Ir 5d": 40, "Sb 5p": 27, "Sr 4d": 20, "Sb 5s": 3, "the rest": 10}, "states_at_the_fermi_level_per_eV_per_atom_of_its_element": {"Sr 4d": 0.33, "Ir 5d": 0.64, "Sb 5s": 0.04, "Sb 5p": 0.43}}, "ground_state": {"method": "r²SCAN", "program": "our DFT code", "energy_above_hull_meV_per_atom": 122, "magnetic_order": "none"}, "notes_on_the_results": {"notes": ["Within 1.5 eV of the Fermi level the density of states, per eV and atom and averaged over about 0.1 eV, is highest (1.30) at the lower end of that range. Within 1.5 eV of the Fermi level it is lowest (0.19) at the upper end of that range.", "The remaining notes are on the crystal's structure and ground state.", "Another structure of this formula, one built by analogy with a form of SrIrP, in space group P2_13, lies 31 meV per atom below the crystal."]}, "run_times": {"this_property": ["Our DFT code, r²SCAN single point with density of states, 2 runs (12 atoms, 200 k-points, 1,134-point k-mesh for the density of states): 51 to 52 s each on 16 vCPUs (Intel Xeon).", "Of these, the runs added for the analysis of the shells (methods run: r²SCAN) used 14 vCPU-minutes.", "Of these, the runs added for the analysis of the Fermi level (methods run: r²SCAN) used 14 vCPU-minutes.", "A calculation may also rest on runs that weren't added for it."]}}